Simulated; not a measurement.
{"formula": "Y2Rh3ZnGa4", "space_group": "P-4m2", "property": "electric field gradients and quadrupole couplings", "method": {"name": "r²SCAN", "program": "dft", "known_error": "In our tests on 74 crystals, 83 quadrupole couplings of various elements lay typically 10% from the measured ones, and within 25% four times in five, though small ones can be far off."}, "notes": ["The gradients are for atoms at rest. Vzz is the tensor's principal value of largest size. A coupling is the size of eQVzz/h, for the isotope's tabulated quadrupole moment Q (Stone, IAEA, INDC(NDS)-0833, 2021). A site's number counts its element's sites in the structure's order."], "caution": "Some of these results are doubtful; see the notes after them.", "structure": {"cell": {"a": 4.006, "c": 11.041}, "sites": [["Y", "2g", 0, 0.5, 0.2576], ["Rh", "1a", 0, 0, 0], ["Rh", "2g", 0, 0.5, 0.6374], ["Zn", "1b", 0.5, 0.5, 0], ["Ga", "1c", 0.5, 0.5, 0.5], ["Ga", "1d", 0, 0, 0.5], ["Ga", "2g", 0, 0.5, 0.8625]], "relaxed_in": "r²SCAN", "starting_structure": "a calculated one from the Alexandria database"}, "values": {"sites": {"Y": {"Vzz_1e21_V_per_m2": 5.79, "asymmetry": 0.01}, "Rh1": {"Vzz_1e21_V_per_m2": -5.62, "asymmetry": 0.0}, "Rh2": {"Vzz_1e21_V_per_m2": -4.57, "asymmetry": 0.1}, "Zn": {"Vzz_1e21_V_per_m2": 2.27, "asymmetry": 0.0, "isotope": "67Zn", "quadrupole_coupling_size_MHz": 6.7, "highest_NQR_line_MHz": 2.01}, "Ga1": {"Vzz_1e21_V_per_m2": -4.48, "asymmetry": 0.0, "Vzz_axis": "along c", "isotope": "69Ga", "quadrupole_coupling_size_MHz": 18.5, "highest_NQR_line_MHz": 9.25}, "Ga2": {"Vzz_1e21_V_per_m2": -4.24, "asymmetry": 0.0, "Vzz_axis": "along c", "isotope": "69Ga", "quadrupole_coupling_size_MHz": 17.5, "highest_NQR_line_MHz": 8.77}, "Ga3": {"Vzz_1e21_V_per_m2": 5.95, "asymmetry": 0.5, "Vzz_axis": "at right angles to c", "isotope": "69Ga", "quadrupole_coupling_size_MHz": 24.6, "highest_NQR_line_MHz": 12.8}}}, "ground_state": {"method": "r²SCAN", "program": "dft", "energy_above_hull_meV_per_atom": 78, "magnetic_order": "none"}, "notes_on_the_results": {"notes": ["By Löwdin's projections, Ga1's p orbital along the axis of Vzz holds 0.84 electrons, and the two across it 0.68 each on average; Ga2's p orbital along the axis of Vzz holds 0.83 electrons, and the two across it 0.68 each on average; Ga3's p orbital along the axis of Vzz holds 0.90 electrons, and the two across it 0.88 each on average. These counts move charge from anions to cations, so they compare only between sites with like neighbours, and to about 0.03 electron. In our tests an imbalance of under 0.2 electron followed the gradient poorly.", "At Y, Rh1, Rh2 and Zn, a coarser mesh of k-points may change the gradient by up to a quarter, or by 0.04 × 10²¹ V/m² where it is small."]}, "run_times": {"this_property": ["r²SCAN single point with electric field gradients (10 atoms, 2,250 k-points): 30 s on 16 vCPUs (AMD EPYC).", "r²SCAN single point with electric field gradients (10 atoms, 968 k-points): 45 s on 4 vCPUs (AMD EPYC).", "r²SCAN single point (10 atoms, 486 k-points): 38 s on 4 vCPUs (AMD EPYC).", "Together these used 14 vCPU-minutes."]}}